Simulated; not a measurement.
{"formula": "Cs2MnH6", "space_group": "P6_3mc", "property": "relaxed structure and formation energy", "method": {"name": "r²SCAN", "program": "dft", "known_error": "On compounds other than oxides and halides in our tests, it missed measured formation enthalpies by 0.06 eV per atom and volumes by 1.6% on average. Its competing phases and elements may have used any of our builds. Put on one zero, their energies agreed within 0.13 meV per atom in nine of ten, but about one magnetic run in fifty ended in another state."}, "notes": ["A learned potential took the relaxation's first steps, and DFT finished it. No distortion of lower symmetry was looked for, except any that an order of spins or orbitals brings, so the crystal may be unstable against one.", "The hull is built from a list of measured and predicted phases of these elements, in the same method. Most of those were relaxed by a learned potential and then loosely by DFT, which in a few left the potential's cell as it was.", "In our tests the cohesive energies of 22 transition metals missed by 0.4 eV per atom on average, and a compound carries its elements' errors in proportion.", "The formation energy leaves out zero-point energy, which matters with so much hydrogen.", "A label such as Cs1 counts that element's sites, in the structure's order.", "The formation energy is relative to bcc Cs, antiferromagnetic δ-Mn (lower in r²SCAN than its usual form) and H₂ molecules.", "r²SCAN can choose the wrong magnetic order, or give one to a crystal that really has none."], "caution": "Some of these results are doubtful; see the notes after them.", "values": {"formation_energy_eV_per_atom": -0.209, "energy_above_hull_meV_per_atom": 12, "cohesive_energy_eV_per_atom": 2.28, "band_gap_eV": 3.58, "gap_is_direct": false, "least_direct_gap_eV": 3.69, "density_g_per_cm3": 3.2, "volume_Å3_per_atom": 18.82, "magnetic_order": "ferromagnetic", "kind_of_order_is_decided_in_this_method": false, "net_moment_μB_per_formula_unit": 3.0, "dimensions_of_bonding": 3, "is_polar": true, "nearest_neighbours_Å": {"Mn–H": 1.64, "Cs–H": 3.14}, "neighbours": {"Cs1": "12 H (6 at 3.21, 3 at 3.30 and 3 at 3.36 Å) [distorted CsH₁₂ cuboctahedron]", "Cs2": "12 H (3 at 3.14, 6 at 3.15 and 3 at 3.18 Å)", "Mn": "6 H (3 at 1.64 and 3 at 1.66 Å) [MnH₆ octahedron, angles 87 to 95°]", "H1": "1 Mn at 1.66 Å and 4 Cs (2 at 3.15, 1 at 3.30 and 1 at 3.36 Å)", "H2": "1 Mn at 1.64 Å and 4 Cs (1 at 3.14, 1 at 3.18 and 2 at 3.21 Å)"}, "shortest_distances_of_other_pairs_Å": {"Cs–Mn": 3.77}, "lowest_mixture_of_other_formulas": [{"formula": "Cs3Mn2H9", "space_group": "P6_3/mmc", "share_of_atoms": 0.518, "formation_energy_eV_per_atom": -0.217, "structure_is_by_analogy": true}, {"formula": "Cs3MnH5", "space_group": "I4/mcm", "share_of_atoms": 0.333, "formation_energy_eV_per_atom": -0.256, "structure_is_from": "the Materials Project"}, {"formula": "H2", "share_of_atoms": 0.148}], "energy_above_that_mixture_meV_per_atom": -11}, "structure": {"cell": {"a": 6.232, "c": 10.071}, "sites": [["Cs", "2a", 0, 0, 0], ["Cs", "2b", "1/3", "2/3", 0.2275], ["Mn", "2b", "1/3", "2/3", 0.8402], ["H", "6c", 0.2022, 0.7978, 0.7541], ["H", "6c", 0.4534, 0.5466, 0.9395]], "relaxed_in": "r²SCAN", "before_relaxation": {"source": "a calculated one from the Alexandria database", "space_group": "P6_3mc", "cell": {"a": 6.241, "c": 9.865}, "sites": [["Cs", "2a", 0, 0, 0], ["Cs", "2b", "1/3", "2/3", 0.232], ["Mn", "2b", "1/3", "2/3", 0.8331], ["H", "6c", 0.1965, 0.8035, 0.7538], ["H", "6c", 0.4489, 0.5511, 0.9405]]}}, "notes_on_the_results": {"notes": ["The lowest orders that were compared lie within 1 meV per magnetic atom of each other, so in this method the crystal would order only below about 10 K, if at all, unless other pairs of spins couple more strongly.", "The crystal lies 12 meV per atom above another structure of this formula, one built by analogy with a form of Cs₂MnF₆, in space group Fm-3m. That structure has a formation energy of −0.221 eV per atom and 20.2 Å³ per atom, and is listed with 9 atoms in its primitive cell. On its own mesh of k-points, that structure's gap is 3.5 eV in r²SCAN (a full calculation may find another magnetic order, and a gap that differs by about 1 eV).", "The relaxed crystal is itself among the listed phases, one from Alexandria.", "The magnetic order is undecided, since the lowest states are too close to rank with confidence.", "The band gap runs from the top of the valence bands at L in the majority spin to the bottom of the conduction bands at M in the other. The least direct gap within one spin lies at M.", "Without a U, the gap in r²SCAN of a compound with moments on an open d shell can be several times too narrow."]}, "run_times": {"relaxation_and_ground_state": ["The learned potential PET-OMat, first guess at the structure, which DFT may not use (18 atoms): 9 s on 4 vCPUs (AMD EPYC).", "r²SCAN single point, 6 runs: from 11 s (18 atoms, 32 k-points, spin-polarised, light settings) to 43 s (18 atoms, 144 k-points, spin-polarised) on 4 vCPUs (Intel Xeon), summing to 1.9 min.", "r²SCAN single point, 4 runs (36 atoms, spin-polarised): from 12 s (16 k-points, light settings) to 29 s (72 k-points) on 16 vCPUs (Intel Xeon), summing to 76 s.", "r²SCAN relaxation (18 atoms, 48 k-points, spin-polarised, 5 steps): 9 s on 16 vCPUs (Intel Xeon).", "r²SCAN single point with band energies, 3 runs (18 atoms, 144 k-points, spin-polarised): from 16 s (bands at 30 k-points) to 22 s (bands at 40 k-points) on 16 vCPUs (Intel Xeon), summing to 59 s.", "Together these used 47 vCPU-minutes."]}}